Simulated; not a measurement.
{"series": "elimination from an adsorbed fragment, as the face changes (reaction: Ga(CH₃)₂* + H* → GaCH₃* + CH₄(g); crystal: Si; cover of the other sites: H; site's atoms: Ge and Ge)", "what_changes": "the face", "about": "These values are gathered from the members' own records, and the series may have further members that aren't given here. A pair of members is compared in the methods that have both. The methods disagree on it if two put it in opposite orders, each by more than any stated margin, and it's otherwise too close to tell if one is within that margin. Signs are counted likewise. A percentage is null where the mean size is within the margin. Agreement between methods doesn't show that they're right.", "quantities": [{"quantity": "the barrier from the lowest earlier minimum on the surface to the saddle, in eV", "methods_and_checks": ["Plane-wave PAW DFT on slabs in VASP 6.6.1, with no zero-point terms. A learned potential proposed the structures, r²SCAN+rVV10 converged them, and any other method is a single point on those. This sort of step hasn't been checked against measurements. Where 17 of our saddles' energies from the gas were set against experiments, mostly for small molecules on silicon and metals, r²SCAN+rVV10 was off by 0.38 eV on average (70% of their mean size), and too low in 16. On the same structures the error was 0.30 eV (55%) in rev-vdW-DF2, 0.28 eV (51%) in RPBE. These checks, and any counts of repeated searches, are from calculations in our DFT code, another code. On our DFT code's structures for 81 cases, VASP's barriers and energies differed from that code's by a mean 0.016 eV in r²SCAN+rVV10 (1.4% of their mean size), by 0.009 eV or less in HSE06-D3(BJ) and RPBE (under 1%), and by 0.031 eV in rev-vdW-DF2 (3%). In the 38 quickest of 64 cases that were repeated whole, r²SCAN+rVV10's values differed by a median 0.013 eV (1%). But three of those searches ended with another path or site, and had values up to fourfold, or 1.5 eV, apart. RPBE has no dispersion term, so can put a state that dispersion binds, as it does a large adsorbed molecule, far too high. The methods' agreement is therefore also counted without it. A value “on a cluster” is a hybrid's on the slab, corrected to the named method on a cluster that is cut from it, and so isn't independent of that hybrid's."], "members": [{"member": "(001)-2×1, at the two atoms of one dimer (Ge–Ga(CH₃)₂ and Ge–H)", "r²SCAN+rVV10": 1.68, "CCSD(T) on a cluster": 2.01, "HSE06-D3(BJ)": 1.82, "rev-vdW-DF2": 1.63, "RPBE": 1.8, "ωB97M-V on a cluster": 2.11}, {"member": "(110), at two bonded surface atoms (Ge–Ga(CH₃)₂ and Ge–H)", "r²SCAN+rVV10": 1.79, "CCSD(T) on a cluster": 2.12, "HSE06-D3(BJ)": 1.91, "rev-vdW-DF2": 1.69, "RPBE": 1.75, "ωB97M-V on a cluster": 2.16}], "agreement": {"margin": 0.03, "all methods but CCSD(T) on a cluster and RPBE and ωB97M-V on a cluster": {"on_each_member's_sign": {"agree": 2, "disagree": 0}, "on_each_pair's_order": {"agree": 1, "disagree": 0}}, "all methods": {"on_each_member's_sign": {"agree": 2, "disagree": 0}, "on_each_pair's_order": {"agree": 0, "disagree": 1}}, "HSE06-D3(BJ) against r²SCAN+rVV10": {"on_each_member's_sign": {"agree": 2, "disagree": 0}, "on_each_pair's_order": {"agree": 1, "disagree": 0}, "mean_difference": 0.13, "mean_absolute_difference_as_percent_of_the_mean_size": 7.5, "mean_absolute_difference_in_changes_between_members_as_percent_of_their_mean_size": 18.2}, "rev-vdW-DF2 against r²SCAN+rVV10": {"on_each_member's_sign": {"agree": 2, "disagree": 0}, "on_each_pair's_order": {"agree": 1, "disagree": 0}, "mean_difference": -0.075, "mean_absolute_difference_as_percent_of_the_mean_size": 4.3, "mean_absolute_difference_in_changes_between_members_as_percent_of_their_mean_size": 45.5}, "CCSD(T) on a cluster against r²SCAN+rVV10": {"on_each_member's_sign": {"agree": 2, "disagree": 0}, "on_each_pair's_order": {"agree": 1, "disagree": 0}, "mean_difference": 0.33, "mean_absolute_difference_as_percent_of_the_mean_size": 19.0, "mean_absolute_difference_in_changes_between_members_as_percent_of_their_mean_size": 0.0}, "RPBE against r²SCAN+rVV10": {"on_each_member's_sign": {"agree": 2, "disagree": 0}, "on_each_pair's_order": {"agree": 0, "disagree": 1}, "mean_difference": 0.04, "mean_absolute_difference_as_percent_of_the_mean_size": 4.6, "mean_absolute_difference_in_changes_between_members_as_percent_of_their_mean_size": 145.5}, "ωB97M-V on a cluster against r²SCAN+rVV10": {"on_each_member's_sign": {"agree": 2, "disagree": 0}, "on_each_pair's_order": {"agree": 1, "disagree": 0}, "mean_difference": 0.4, "mean_absolute_difference_as_percent_of_the_mean_size": 23.1, "mean_absolute_difference_in_changes_between_members_as_percent_of_their_mean_size": 54.5}}}, {"quantity": "the largest rise on the whole way from the reactants to the products, any desorption included, in eV", "methods_and_checks": ["Plane-wave PAW DFT on slabs in VASP 6.6.1, with no zero-point terms. A learned potential proposed the structures, r²SCAN+rVV10 converged them, and any other method is a single point on those. This sort of step hasn't been checked against measurements. Where 17 of our saddles' energies from the gas were set against experiments, mostly for small molecules on silicon and metals, r²SCAN+rVV10 was off by 0.38 eV on average (70% of their mean size), and too low in 16. On the same structures the error was 0.30 eV (55%) in rev-vdW-DF2, 0.28 eV (51%) in RPBE. These checks, and any counts of repeated searches, are from calculations in our DFT code, another code. On our DFT code's structures for 81 cases, VASP's barriers and energies differed from that code's by a mean 0.016 eV in r²SCAN+rVV10 (1.4% of their mean size), by 0.009 eV or less in HSE06-D3(BJ) and RPBE (under 1%), and by 0.031 eV in rev-vdW-DF2 (3%). In the 38 quickest of 64 cases that were repeated whole, r²SCAN+rVV10's values differed by a median 0.013 eV (1%). But three of those searches ended with another path or site, and had values up to fourfold, or 1.5 eV, apart. RPBE has no dispersion term, so can put a state that dispersion binds, as it does a large adsorbed molecule, far too high. The methods' agreement is therefore also counted without it. A value “on a cluster” is a hybrid's on the slab, corrected to the named method on a cluster that is cut from it, and so isn't independent of that hybrid's."], "members": [{"member": "(001)-2×1, at the two atoms of one dimer (Ge–Ga(CH₃)₂ and Ge–H)", "r²SCAN+rVV10": 1.68, "CCSD(T) on a cluster": 2.01, "HSE06-D3(BJ)": 1.82, "rev-vdW-DF2": 1.63, "RPBE": 1.8, "ωB97M-V on a cluster": 2.11}, {"member": "(110), at two bonded surface atoms (Ge–Ga(CH₃)₂ and Ge–H)", "r²SCAN+rVV10": 1.79, "CCSD(T) on a cluster": 2.12, "HSE06-D3(BJ)": 1.91, "rev-vdW-DF2": 1.69, "RPBE": 1.75, "ωB97M-V on a cluster": 2.16}], "agreement": {"margin": 0.03, "all methods but CCSD(T) on a cluster and RPBE and ωB97M-V on a cluster": {"on_each_member's_sign": {"agree": 2, "disagree": 0}, "on_each_pair's_order": {"agree": 1, "disagree": 0}}, "all methods": {"on_each_member's_sign": {"agree": 2, "disagree": 0}, "on_each_pair's_order": {"agree": 0, "disagree": 1}}, "HSE06-D3(BJ) against r²SCAN+rVV10": {"on_each_member's_sign": {"agree": 2, "disagree": 0}, "on_each_pair's_order": {"agree": 1, "disagree": 0}, "mean_difference": 0.13, "mean_absolute_difference_as_percent_of_the_mean_size": 7.5, "mean_absolute_difference_in_changes_between_members_as_percent_of_their_mean_size": 18.2}, "rev-vdW-DF2 against r²SCAN+rVV10": {"on_each_member's_sign": {"agree": 2, "disagree": 0}, "on_each_pair's_order": {"agree": 1, "disagree": 0}, "mean_difference": -0.075, "mean_absolute_difference_as_percent_of_the_mean_size": 4.3, "mean_absolute_difference_in_changes_between_members_as_percent_of_their_mean_size": 45.5}, "CCSD(T) on a cluster against r²SCAN+rVV10": {"on_each_member's_sign": {"agree": 2, "disagree": 0}, "on_each_pair's_order": {"agree": 1, "disagree": 0}, "mean_difference": 0.33, "mean_absolute_difference_as_percent_of_the_mean_size": 19.0, "mean_absolute_difference_in_changes_between_members_as_percent_of_their_mean_size": 0.0}, "RPBE against r²SCAN+rVV10": {"on_each_member's_sign": {"agree": 2, "disagree": 0}, "on_each_pair's_order": {"agree": 0, "disagree": 1}, "mean_difference": 0.04, "mean_absolute_difference_as_percent_of_the_mean_size": 4.6, "mean_absolute_difference_in_changes_between_members_as_percent_of_their_mean_size": 145.5}, "ωB97M-V on a cluster against r²SCAN+rVV10": {"on_each_member's_sign": {"agree": 2, "disagree": 0}, "on_each_pair's_order": {"agree": 1, "disagree": 0}, "mean_difference": 0.4, "mean_absolute_difference_as_percent_of_the_mean_size": 23.1, "mean_absolute_difference_in_changes_between_members_as_percent_of_their_mean_size": 54.5}}}, {"quantity": "the reaction energy, in eV", "methods_and_checks": ["Plane-wave PAW DFT on slabs in VASP 6.6.1, with no zero-point terms. A learned potential proposed the structures, r²SCAN+rVV10 converged them, and any other method is a single point on those. This sort of step hasn't been checked against measurements. Where 17 of our saddles' energies from the gas were set against experiments, mostly for small molecules on silicon and metals, r²SCAN+rVV10 was off by 0.38 eV on average (70% of their mean size), and too low in 16. On the same structures the error was 0.30 eV (55%) in rev-vdW-DF2, 0.28 eV (51%) in RPBE. These checks, and any counts of repeated searches, are from calculations in our DFT code, another code. On our DFT code's structures for 81 cases, VASP's barriers and energies differed from that code's by a mean 0.016 eV in r²SCAN+rVV10 (1.4% of their mean size), by 0.009 eV or less in HSE06-D3(BJ) and RPBE (under 1%), and by 0.031 eV in rev-vdW-DF2 (3%). In the 38 quickest of 64 cases that were repeated whole, r²SCAN+rVV10's values differed by a median 0.013 eV (1%). But three of those searches ended with another path or site, and had values up to fourfold, or 1.5 eV, apart. RPBE has no dispersion term, so can put a state that dispersion binds, as it does a large adsorbed molecule, far too high. The methods' agreement is therefore also counted without it. A value “on a cluster” is a hybrid's on the slab, corrected to the named method on a cluster that is cut from it, and so isn't independent of that hybrid's."], "members": [{"member": "(001)-2×1, at the two atoms of one dimer (Ge–Ga(CH₃)₂ and Ge–H)", "r²SCAN+rVV10": 0.61, "CCSD(T) on a cluster": 0.74, "HSE06-D3(BJ)": 0.72, "rev-vdW-DF2": 0.51, "RPBE": 0.25, "ωB97M-V on a cluster": 0.86}, {"member": "(110), at two bonded surface atoms (Ge–Ga(CH₃)₂ and Ge–H)", "r²SCAN+rVV10": 0.71, "HSE06-D3(BJ)": 0.68, "rev-vdW-DF2": 0.45, "RPBE": 0.17}], "agreement": {"margin": 0.03, "all methods but CCSD(T) on a cluster and RPBE and ωB97M-V on a cluster": {"on_each_member's_sign": {"agree": 2, "disagree": 0}, "on_each_pair's_order": {"agree": 0, "disagree": 1}}, "all methods": {"on_each_member's_sign": {"agree": 2, "disagree": 0}, "on_each_pair's_order": {"agree": 0, "disagree": 1}}, "HSE06-D3(BJ) against r²SCAN+rVV10": {"on_each_member's_sign": {"agree": 2, "disagree": 0}, "on_each_pair's_order": {"agree": 0, "disagree": 1}, "mean_difference": 0.04, "mean_absolute_difference_as_percent_of_the_mean_size": 10.6, "mean_absolute_difference_in_changes_between_members_as_percent_of_their_mean_size": 140.0}, "rev-vdW-DF2 against r²SCAN+rVV10": {"on_each_member's_sign": {"agree": 2, "disagree": 0}, "on_each_pair's_order": {"agree": 0, "disagree": 1}, "mean_difference": -0.18, "mean_absolute_difference_as_percent_of_the_mean_size": 27.3, "mean_absolute_difference_in_changes_between_members_as_percent_of_their_mean_size": 160.0}, "RPBE against r²SCAN+rVV10": {"on_each_member's_sign": {"agree": 2, "disagree": 0}, "on_each_pair's_order": {"agree": 0, "disagree": 1}, "mean_difference": -0.45, "mean_absolute_difference_as_percent_of_the_mean_size": 68.2, "mean_absolute_difference_in_changes_between_members_as_percent_of_their_mean_size": 180.0}}}]}